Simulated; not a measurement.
{"formula": "YPS4", "space_group": "I4_1/acd", "property": "surface energy and band edges", "of": {"face": "(2 1 3)", "termination": "S (out of PS), with 2 S (out of Y2S2) at 0.19 Å, S at 0.48 Å, 2 S at 0.94 Å, 2 Y (out of Y2S2) at 1.25 Å, P (out of PS) at 1.58 Å and P3S3 at 1.95 Å beneath it as cut"}, "method": {"name": "r²SCAN on a slab, with HSE06 for the band edges that are marked so", "program": "dft", "known_error": "In our tests on ten faces, ionisation energies were on average 0.4 eV off in HSE06 and 0.8 in r²SCAN, and up to 1.1 and 1.7 too low (MgO), and seven faces' affinities 0.3 and 0.4 eV off on average, and up to 0.9 and 1.2; the surface energy is untested."}, "notes": ["The band edges are the crystal's own, and leave out the face's states in the gap.", "The cut isn't flat, but goes round some atoms.", "The cut breaks 8.4 Y–S (2.82 to 3.01 Å) bonds per nm², for the two new faces together.", "The slab is bare and stoichiometric. A learned potential (PET-OMat) chose its cut and starting positions, from which r²SCAN relaxed it, with its middle held. A reconstruction may have been missed.", "The remaining notes are on the crystal's structure and ground state.", "The gap in r²SCAN is typically 20 to 30% too narrow, by our tests."], "caution": "The crystal's structure or ground state is in some doubt; see the notes after the results.", "values": {"surface_energy_J_per_m2": 0.27, "ionisation_energy_eV": 6.72, "electron_affinity_eV": 4.17, "ionisation_energy_hse06_eV": 7.15, "electron_affinity_hse06_eV": 3.94, "gap_at_face_eV": 2.39, "filled_surface_states_above_valence_top_eV": 0.17, "tensile_surface_stress_averaged_over_directions_N_per_m": 0.0, "outer_atoms_move_out_from_slab_middle_A": {"S": -0.4}}, "structure": {"origin_choice": 2, "cell": {"a": 10.74, "c": 19.095}, "sites": [["Y", "8a", 0, 0.25, 0.375], ["Y", "8b", 0, 0.25, 0.125], ["P", "16e", 0.0377, 0, 0.25], ["S", "32g", 0.0661, 0.0043, 0.8391], ["S", "32g", 0.0882, 0.1133, 0.0034]], "relaxed_in": "r²SCAN", "starting_structure": "a measured one from the Crystallography Open Database", "slab": {"atoms": 240, "thickness_A": 19.2, "surface_cell": {"a": 12.2, "b": 24.02, "gamma": 78.6}}}, "ground_state": {"method": "r²SCAN", "program": "dft", "energy_above_hull_meV_per_atom": 0, "magnetic_order": "none"}, "notes_on_the_results": {"notes": ["The remaining notes are on the crystal's structure and ground state.", "Only estimates put some other structures of this formula higher, so one may still be lower. They rest on stored DFT results in the DFT code's r²SCAN+rVV10, shifted by a fit to the scale of the DFT code's r²SCAN. Only the shift depends on structures that a learned potential relaxed."]}, "run_times": {"this_property": ["The learned potential PET-OMat, first guess at the structure, which DFT may not use (48 atoms): 11 s on 4 vCPUs (AMD EPYC).", "The learned potential PET-OMat, screening and relaxations of candidate slabs, 5 runs: from 12 s (at most 128 atoms) to 9.2 min (at most 200 atoms, 6 faces) on 16 vCPUs (AMD EPYC), summing to 24 min.", "r²SCAN relaxation in a fixed cell, 6 runs (cell with vacuum): from 59 s (96 atoms, 4 k-points, 6 steps) to 2.8 min (240 atoms, 2 k-points, 6 steps) on 16 vCPUs (AMD EPYC), summing to 10 min.", "r²SCAN single point, 12 runs: from 13 s (96 atoms, 1 k-point, cell with vacuum) to 1.8 min (240 atoms, 2 k-points, cell with vacuum) on 16 vCPUs (AMD EPYC), summing to 9.0 min.", "r²SCAN single point (48 atoms, 12 k-points): 28 s on 4 vCPUs (AMD EPYC).", "r²SCAN single point with band energies, 4 runs: from 10 s (48 atoms, 16 k-points, bands at 1 k-point) to 8.0 min (240 atoms, 2 k-points, bands at 10 k-points, cell with vacuum) on 16 vCPUs (AMD EPYC), summing to 15 min.", "r²SCAN single point with band energies (48 atoms, 2×2×2 k-mesh, bands at 1 k-point): 18 s on 4 vCPUs (AMD EPYC).", "HSE06 single point with band energies (48 atoms, 2×2×2 k-mesh, bands at 2 k-points): 25 s on 32 vCPUs (AMD EPYC).", "HSE06 single point, 3 runs (cell with vacuum): from 63 s (96 atoms, 1 k-point) to 3.2 min (144 atoms, 1 k-point) on 16 vCPUs (AMD EPYC), summing to 6.2 min.", "Together these used 18 vCPU-hours.", "These runs were for 3 cuts of its faces together."]}}